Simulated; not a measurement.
{"formula": "Sr2LaBiO6", "space_group": "R-3", "property": "Seebeck coefficient against doping and temperature", "of": {"carriers": "electrons"}, "method": {"name": "Boltzmann equation at a constant relaxation time, on HSE06's bands with spin–orbit coupling, as our own script fitted them to its levels and r²SCAN's", "program": "The DFT code and BoltzTraP2 26.3.1", "known_error": "In our only tests with gaps over 1 eV in r²SCAN, on three oxides and TiCoSb, whose gaps reach 2.2 eV, it fell short of all 14 measured coefficients, typically by a third."}, "notes": ["BoltzTraP2 interpolated the bands from 336 k-points that symmetry leaves distinct, and misses further points near the edges by about 2 meV.", "Each mass is that of one parabolic band with as many electrons and the same conductivity or Seebeck coefficient.", "The values without an axis are for grains of all orientations side by side.", "While one sign of carrier conducts, the coefficient depends on how the relaxation time changes with energy, and not on its length. The second set of values has scattering in proportion to the density of states, which in doped crystals missed measurements by more, nearly always falling short, and sometimes had the wrong sign.", "The highest power factor is sought among the dopings of 10¹⁷ to 10²¹ per cm³ that give the coefficient the carriers' own sign, and leave the Fermi level within 0.5 eV of the gap.", "Doping only moves the Fermi level in the static crystal's bands, which is crude at 10²¹ per cm³. Phonon drag and polarons are left out, and whether the crystal can be so doped or so heated isn't calculated.", "The remaining notes are on the crystal's structure and ground state.", "The gap in r²SCAN is typically 20 to 30% too narrow, by our tests."], "caution": "The crystal's structure or ground state is in some doubt; see the notes after the results.", "structure": {"cell": {"a": 6.171, "c": 14.701}, "sites": [["Sr", "6c", 0, 0, 0.2668], ["La", "3a", 0, 0, 0], ["Bi", "3b", 0, 0, 0.5], ["O", "18f", 0.0339, 0.4204, 0.251]], "relaxed_in": "r²SCAN", "starting_structure": "a calculated one from the Open Quantum Materials Database"}, "values": {"net_doping_per_cm3": [1e+18, 1e+19, 1e+20, 1e+21], "seebeck_coefficient_microvolt_per_K": {"300 K": [-532, -336, -154, -49], "600 K": [-629, -432, -240, -92], "900 K": [-688, -490, -295, -124]}, "seebeck_coefficient_with_scattering_by_density_of_states_microvolt_per_K": {"300 K": [-480, -284, -109, -13], "600 K": [-566, -369, -178, -34], "900 K": [-619, -421, -226, -61]}, "seebeck_coefficient_by_axis_microvolt_per_K": {"a": {"300 K": [-532, -336, -154, -49], "600 K": [-629, -432, -240, -92], "900 K": [-688, -490, -295, -124]}, "c": {"300 K": [-532, -336, -154, -49], "600 K": [-629, -431, -240, -92], "900 K": [-687, -489, -295, -124]}}, "conductivity_over_relaxation_time_1e18_per_ohm_m_s": {"300 K": [0.042, 0.42, 4.1, 33], "600 K": [0.039, 0.38, 3.8, 31], "900 K": [0.034, 0.34, 3.4, 28]}, "conductivity_over_relaxation_time_by_axis_1e18_per_ohm_m_s": {"a": {"300 K": [0.042, 0.42, 4.1, 34], "600 K": [0.039, 0.39, 3.8, 32], "900 K": [0.035, 0.34, 3.4, 29]}, "c": {"300 K": [0.041, 0.41, 4.0, 33], "600 K": [0.038, 0.38, 3.7, 31], "900 K": [0.034, 0.34, 3.3, 28]}}, "fermi_level_above_the_conduction_band_bottom_eV": {"300 K": [-0.1, -0.03, 0.04, 0.23], "600 K": [-0.25, -0.13, 0.0, 0.21], "900 K": [-0.43, -0.25, -0.06, 0.18]}, "conductivity_mass_in_electron_masses": {"300 K": [0.67, 0.67, 0.69, 0.84], "600 K": [0.73, 0.73, 0.75, 0.9], "900 K": [0.82, 0.82, 0.84, 1.0]}, "seebeck_mass_in_electron_masses": {"300 K": [1.4, 1.4, 1.4, 1.6], "600 K": [1.4, 1.4, 1.5, 1.6], "900 K": [1.5, 1.5, 1.5, 1.6]}, "highest_power_factor_over_relaxation_time_1e10_W_per_m_K2_s": {"300 K": 9.8, "600 K": 28, "900 K": 45}, "doping_at_that_power_factor_per_cm3": {"300 K": 1e+20, "600 K": 5e+20, "900 K": 6e+20}, "seebeck_coefficient_at_that_power_factor_microvolt_per_K": {"300 K": -129, "600 K": -131, "900 K": -154}, "gap_of_these_bands_eV": 3.76}, "ground_state": {"method": "r²SCAN", "program": "dft", "energy_above_hull_meV_per_atom": 20, "magnetic_order": "none"}, "notes_on_the_results": {"notes": ["The bands are r²SCAN's, corrected by a fit to HSE06's own levels at 71 k-points. Near the edges the fit misses a point that is left out of it by about 9 meV, on average.", "The bands have a gap of 3.76 eV, against a gap of 2.84 eV in r²SCAN with spin–orbit coupling. HSE06 places f bands only roughly, so these results would be unreliable if the narrow f bands of La lay near a band edge, which this calculation doesn't tell.", "Within 0.3 eV of their bottom, the conduction bands have minima at the zone-boundary point k = (0, 0.5, 1) (3 valleys) and at Γ (one valley, 0.14 eV higher). Here k is in the reciprocal axes of the conventional cell. Valleys with a barrier of under 15 meV between them count as one.", "The remaining notes are on the crystal's structure and ground state.", "The crystal lies 20 meV per atom above another structure of this formula, one from the Materials Project in space group P2_1/c."]}, "run_times": {"this_property": ["r²SCAN+SOC single point with band energies, 7 runs (10 atoms, 4×4×4 k-mesh): from 7 s (bands at 6 k-points) to 22 s (bands at 59 k-points) on 16 vCPUs (Intel Xeon), summing to 1.9 min.", "Gaussian-process model of a hybrid's correction to the bands, 4 runs: 1 to 3 s each on 4 vCPUs (Intel Xeon), summing to 9 s.", "HSE06+SOC single point with band energies, 3 runs (10 atoms, 3×3×3 k-mesh, light settings): from 44 s to 2.7 min (both of those: bands at 20 k-points) on 16 vCPUs, summing to 4.8 min.", "BoltzTraP2, band interpolation and Boltzmann transport (10 atoms, 10 bands, 336 irreducible k-points): 6 s on 4 vCPUs (Intel Xeon).", "BoltzTraP2, band interpolation and search for valleys (10 atoms, 10 bands, 336 irreducible k-points): 3 s on 4 vCPUs (Intel Xeon).", "Together these used 1.8 vCPU-hours."]}}